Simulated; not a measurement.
{"formula": "Rh5Pt4Ga4", "space_group": "I4/m", "property": "relaxed structure and formation energy", "method": {"name": "r²SCAN", "program": "our DFT code", "known_error": "On alloys and other crystals with few anions or none in our tests, it missed measured formation enthalpies by 0.05 eV per atom and volumes by 1.5% on average. Its competing phases and elements may have used any of our builds. Put on one zero, their energies agreed within 0.13 meV per atom in nine of ten, but about one magnetic run in fifty ended in another state."}, "notes": ["A learned potential took the relaxation's first steps, and DFT finished it. No distortion of lower symmetry was looked for, except any that an order of spins or orbitals brings, so the crystal may be unstable against one.", "The values with spin–orbit coupling rest on a further run, with no atom moved. All the others leave it out. In our tests on six compounds, our DFT code and VASP differed by 0.01 eV per atom on average in the coupling's effect on the formation energy.", "The hull is built from a list of measured and predicted phases of these elements, in the same method. Most of those were relaxed by a learned potential and then loosely by DFT, which in a few left the potential's cell as it was.", "In our tests the cohesive energies of 22 transition metals missed by 0.4 eV per atom on average, and a compound carries its elements' errors in proportion.", "The states at the Fermi level are averaged over about 0.1 eV.", "A label such as Rh1 counts that element's sites, in the structure's order.", "The formation energy is relative to fcc Rh, fcc Pt and α-Ga.", "Our list of phases has no other structure of this formula, so none was compared."], "caution": "Some of these results are doubtful; see the notes after them.", "structure": {"cell": {"a": 9.554, "c": 4.071}, "sites": [["Rh", "2a", 0, 0, 0], ["Rh", "8h", 0.3208, 0.4065, 0], ["Pt", "8h", 0.106, 0.6088, 0], ["Ga", "8h", 0.1147, 0.2341, 0]], "relaxed_in": "r²SCAN", "before_relaxation": {"source": "a calculated one from the Alexandria database", "space_group": "I4/m", "cell": {"a": 9.648, "c": 4.116}, "sites": [["Rh", "2a", 0, 0, 0], ["Rh", "8h", 0.3207, 0.4059, 0], ["Pt", "8h", 0.1058, 0.6075, 0], ["Ga", "8h", 0.1141, 0.2344, 0]]}}, "values": {"formation_energy_eV_per_atom": -0.471, "energy_above_hull_meV_per_atom": 35, "cohesive_energy_eV_per_atom": 5.19, "band_gap_eV": 0.0, "states_at_fermi_level_per_eV_per_atom": 0.82, "unenhanced_sommerfeld_coefficient_mJ_per_K2_per_mol_of_atoms": 1.94, "density_g_per_cm3": 14.06, "volume_Å3_per_atom": 14.29, "magnetic_order": "none", "list_of_orders": [{"order": "parallel spins", "energy_meV_per_magnetic_atom": -0.5}, {"order": "no moments", "energy_meV_per_magnetic_atom": 0}], "formation_energy_with_spin_orbit_eV_per_atom": -0.457, "band_gap_with_spin_orbit_eV": 0.0, "states_at_fermi_level_with_spin_orbit_per_eV_per_atom": 0.8, "dimensions_of_bonding": 3, "is_polar": false, "nearest_neighbours_Å": {"Rh–Ga": 2.49, "Pt–Ga": 2.55}, "neighbours": {"Rh1": "4 Ga at 2.49 Å and 8 Rh at 2.81 Å [cuboctahedron]", "Rh2": "5 Ga (2 at 2.52, 1 at 2.57 and 2 at 2.89 Å), 4 Rh (2 at 2.73 and 2 at 2.81 Å) and 4 Pt (1 at 2.82, 2 at 2.87 and 1 at 2.95 Å)", "Pt": "4 Ga (2 at 2.55, 1 at 2.59 and 1 at 2.91 Å), 4 Rh (1 at 2.82, 2 at 2.87 and 1 at 2.95 Å) and 5 Pt (4 at 2.89 and 1 at 2.90 Å)", "Ga": "6 Rh (4 at 2.49 to 2.57 and 2 at 2.89 Å) and 4 Pt (2 at 2.55, 1 at 2.59 and 1 at 2.91 Å)"}, "shortest_distances_of_other_pairs_Å": {"Ga–Ga": 3.3}, "lowest_mixture_of_other_formulas": [{"formula": "RhPtGa", "space_group": "Pnma", "share_of_atoms": 0.923, "formation_energy_eV_per_atom": -0.548, "structure_is_by_analogy": true}, {"formula": "Rh", "share_of_atoms": 0.077}], "energy_above_that_mixture_meV_per_atom": 35}, "notes_on_the_results": {"notes": ["This is the lowest state found from eight collinear starts. The list's distances and energies, per Rh, are from rougher runs with fewer k-points, on the structure relaxed from parallel spins. With the two compared states relaxed and with the full k-points, the lowest of them loses its moments."]}, "run_times": {"relaxation_and_ground_state": ["The learned potential PET-MAD, first guess at the structure, which DFT may not use (13 atoms): 13 s on 4 vCPUs (Intel Xeon).", "Our DFT code, r²SCAN single point, 10 runs (13 atoms): from 9 s (192 k-points, light settings) to 36 s (180 k-points, spin-polarised, light settings) on 4 vCPUs, summing to 4.2 min.", "Our DFT code, r²SCAN single point, 13 runs: from 12 s (13 atoms, 180 k-points, spin-polarised, light settings) to 2.2 min (26 atoms, 96 k-points, spin-polarised, light settings) on 16 vCPUs, summing to 7.1 min.", "Our DFT code, r²SCAN relaxation, 2 runs (13 atoms, 192 k-points, spin-polarised, 5 steps): 30 to 57 s each on 16 vCPUs.", "Our DFT code, r²SCAN single point with band energies (13 atoms, 320 k-points, bands at 195 k-points): 10 s on 16 vCPUs (AMD EPYC).", "Our DFT code, r²SCAN single point with density of states (13 atoms, 162 k-points, 1,296-point k-mesh for the density of states): 22 s on 16 vCPUs (AMD EPYC).", "Our DFT code, r²SCAN+SOC single point with density of states (13 atoms, 162 k-points, 1,296-point k-mesh for the density of states): 45 s on 16 vCPUs (AMD EPYC).", "Together these used 2.9 vCPU-hours."]}}